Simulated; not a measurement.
{"formula": "WTe2", "space_group": "C2/m", "property": "electric field gradients and quadrupole couplings", "method": {"name": "r²SCAN+rVV10", "program": "dft", "known_error": "In our tests on 74 crystals, 83 quadrupole couplings of various elements lay typically 10% from the measured ones, and within 25% four times in five, though small ones can be far off."}, "notes": ["The gradients are for atoms at rest. Vzz is the tensor's principal value of largest size. A site's number counts its element's sites in the structure's order.", "Spin–orbit coupling is left out, which can move the gradients at and beside W and Te. In our tests it moved some heavy elements' by next to nothing, and Bi's in Bi₂Se₃ by over half.", "We haven't compared a gradient at W with measurement, so the known error doesn't cover it."], "caution": "Some of these results are doubtful; see the notes after them.", "structure": {"cell": {"a": 14.797, "b": 3.494, "c": 6.281, "beta": 102.77}, "sites": [["W", "4i", 0.243, 0, 0.3185], ["Te", "4i", 0.1488, 0, 0.8745], ["Te", "4i", 0.3938, 0, 0.6567]], "relaxed_in": "r²SCAN+rVV10", "starting_structure": "a calculated one from the Alexandria database"}, "values": {"sites": {"W": {"Vzz_1e21_V_per_m2": -17.1, "asymmetry": 0.78}, "Te1": {"Vzz_1e21_V_per_m2": -25.0, "asymmetry": 0.85, "Vzz_axis": "at 70° to its shortest bond (to W)"}, "Te2": {"Vzz_1e21_V_per_m2": 13.2, "asymmetry": 0.96, "Vzz_axis": "along b"}}}, "ground_state": {"method": "r²SCAN+rVV10", "program": "dft", "energy_above_hull_meV_per_atom": 0, "magnetic_order": "none"}, "notes_on_the_results": {"notes": ["By Löwdin's projections, Te1's p orbital along the axis of Vzz holds 1.55 electrons, and the two across it 1.33 each on average; Te2's p orbital along the axis of Vzz holds 1.28 electrons, and the two across it 1.41 each on average. These counts move charge from anions to cations, so they compare only between sites with like neighbours, and to about 0.03 electron. In our tests such counts followed large changes of a gradient, but not always those of about 10%.", "At W, a coarser mesh of k-points may change the gradient by up to a quarter, or by 0.04 × 10²¹ V/m² where it is small.", "Where the asymmetry is near 1, Vzz's sign and axis say little.", "The remaining notes are on the crystal's structure and ground state.", "The ground state's bands, in r²SCAN+rVV10, touch or overlap only slightly, and that functional can close a real gap."]}, "run_times": {"this_property": ["r²SCAN+rVV10 single point with electric field gradients, 2 runs (6 atoms): 17 s (1,296 k-points) and 25 s (2,496 k-points) on 16 vCPUs (AMD EPYC).", "r²SCAN+rVV10 single point (6 atoms, 600 k-points): 13 s on 16 vCPUs (AMD EPYC).", "Together these used 15 vCPU-minutes."]}}